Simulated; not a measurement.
{"material": "ZrSe₂ on BiITe", "family": "stacked monolayers of unlike semiconductors", "design": {"first": "BiITe", "second": "ZrSe2"}, "what": "The band offsets of one monolayer on another. The barrier for an electron is the second sheet's conduction edge less the first's, and for a hole the first's valence edge less the second's. Where a sheet's two faces are of different elements, the one named last faces the other sheet. A polar sheet's free structure may be given either way up. No sheet's stability was tested. Structures are Cartesian, in Å.", "method": "The programs are VASP 6.6.1 (our patched build r9) and our DFT code, both without spin polarisation. Each free sheet is relaxed in r²SCAN+rVV10 in VASP, within its structure type, after a rough relaxation in PBEsol. Its band edges against the vacuum are from HSE06 in VASP, plus a shift by spin–orbit coupling. Its r²SCAN edges, which are given for comparison, are also VASP's, without the coupling. For BiITe, the spin–orbit shift is the difference between HSE06's bands with and without the coupling, in our DFT code. That sheet's bands are then interpolated onto a finer k-mesh, with the help of r²SCAN's bands with the coupling, also from our DFT code. The rise in the vacuum level across BiITe is from HSE06 in VASP, plus what the coupling adds to it in our DFT code's HSE06. For ZrSe₂, the spin–orbit shift is from r²SCAN in VASP. A slightly strained common cell gives the spacing, the binding and the dipole that joining makes, which is added to the offsets. The stack is relaxed in r²SCAN+rVV10 in VASP, with no dipole correction. Its binding and dipole are from single points in r²SCAN+rVV10 in our DFT code, with a dipole correction and without spin–orbit coupling. The common cell stands for a twisted or incommensurate stack, on which the spacing and binding depend. The sheets' mixing of states and screening of each other are left out, as are excitons, and an alloy is one ordered cell. The check against measurements used only VASP, with spin–orbit shifts from r²SCAN, so the steps in our DFT code are untested against measurement.", "check_against_measurements": {"summary": "No barrier for electrons was scored against a measurement in this family. Five between dichalcogenides of Mo, W or Pt were missed by 0.07 eV on average (Baranowski 2017, Li 2021, Catanzaro 2023, Zhao 2024, Zhang 2025). The one that was found for another sheet, from MoS₂ into BN, is converted from two measurements for holes that disagree (Xing 2020, Huberich 2026), and the calculation is 1.3 eV under their mean. The barrier for holes failed its check, mostly through doubtful measurements that it missed by up to 2.8 eV, as from WSe₂ into SnS₂ (Zribi 2019). It was 0.4 to 0.5 eV too small into BN from three dichalcogenides (Ulstrup 2019, Sushko 2020, Magorrian 2022), and 0.4 too large from MoSe₂ into PbI₂ (Xiao 2020). From WS₂ into GaS it is 0.97 eV, against 0.58 for stoichiometric GaS and 0.92 for a sulphur-poor film (Lu 2021). The least change below is a guess from those misses. No binding energy was checked.", "properties": {"barrier for electrons": {"bar": "unchecked", "least_change_taken_as_resolved": "0.6 eV"}}, "failed": {"barrier for holes": "an error in a change of 1.12 eV, against a bar of 0.35 and 1.07 for predicting no change, mostly through three doubtful measurements among nine"}}, "caution": "Some of these results are doubtful; see the notes after them.", "first": {"name": "BiITe", "formula": "BiTeI", "structure_type": "octahedra, like CdI₂", "edges_against_the_facing_vacuum_eV": {"r2SCAN": {"valence": -5.803, "conduction": -3.918}, "HSE06": {"valence": -5.993, "conduction": -3.869}, "HSE06_with_spin_orbit_shift": {"valence": -5.725, "conduction": -4.751}}, "edges_in_this_cell's_zone": ["0.24 Å⁻¹ from Γ", "0.07 Å⁻¹ from Γ"], "gap_eV": 0.974, "least_direct_gap_eV": 1.144, "vacuum_rise_from_far_to_facing_side_eV": -0.572, "before_relaxing": {"symbols": ["I", "Bi", "Te"], "cell": [[4.3043, 0.0, 0.0], [-2.15215, 3.727633, 0.0], [0.0, 0.0, 17.378938]], "positions": [[0.0, 2.485089, 7.0], [0.0, 0.0, 8.698362], [2.15215, 1.242544, 10.378938]]}, "relaxed": {"symbols": ["I", "Bi", "Te"], "cell": [[4.355657, 0.0, 0.0], [-2.177829, 3.77211, 0.0], [0.0, 0.0, 17.788384]], "positions": [[-0.0, 2.51474, 7.0], [-0.0, 0.0, 9.077752], [2.177829, 1.25737, 10.788384]]}}, "second": {"name": "ZrSe2", "formula": "ZrSe2", "structure_type": "octahedra, like CdI₂", "edges_against_the_facing_vacuum_eV": {"r2SCAN": {"valence": -5.984, "conduction": -5.126}, "HSE06": {"valence": -6.212, "conduction": -4.981}, "HSE06_with_spin_orbit_shift": {"valence": -6.053, "conduction": -4.978}}, "edges_in_this_cell's_zone": ["Γ", "M"], "gap_eV": 1.075, "least_direct_gap_eV": 1.757, "vacuum_rise_from_far_to_facing_side_eV": -0.0, "before_relaxing": {"symbols": ["Se", "Zr", "Se"], "cell": [[3.8896, 0.0, 0.0], [-1.9448, 3.368492, 0.0], [0.0, 0.0, 17.069465]], "positions": [[0.0, 2.245662, 7.0], [0.0, 0.0, 8.534733], [1.9448, 1.122831, 10.069465]]}, "relaxed": {"symbols": ["Se", "Zr", "Se"], "cell": [[3.796468, 0.0, 0.0], [-1.898234, 3.287837, 0.0], [0.0, 0.0, 17.132523]], "positions": [[-0.0, 2.191892, 7.0], [-0.0, 0.0, 8.566262], [1.898234, 1.095946, 10.132523]]}}, "alignment": "type II, with electrons in ZrSe₂ and holes in BiITe, 0.86 eV apart", "barriers_from_first_into_second_eV": {"electron": -0.109, "hole": 0.21}, "stack": {"principal_strains": [[0.0032, 0.0032], [-0.0032, -0.0032]], "spacing_A": 3.531, "rigid_binding_meV_per_A2": 12.73, "rise_of_second_sheet_by_the_dipole_eV": 0.118, "before_relaxing": {"symbols": ["I", "Bi", "Te", "I", "Bi", "Te", "I", "Bi", "Te", "Se", "Zr", "Se", "Se", "Zr", "Se", "Se", "Zr", "Se", "Se", "Zr", "Se"], "cell": [[7.568616, 0.0, 0.0], [3.784309, 6.554615, 0.0], [0.0, 0.0, 24.349907]], "positions": [[6.30718, 2.184872, 7.0], [7.568617, 4.369743, 9.077752], [5.045744, 4.369743, 10.788384], [2.522872, 0.0, 7.0], [3.784308, 2.184872, 9.077752], [1.261436, 2.184872, 10.788384], [2.522872, 4.369743, 7.0], [0.0, 0.0, 9.077752], [5.045743, 0.0, 10.788384], [4.094309, 2.354871, 17.349907], [2.202154, 3.447307, 15.783645], [2.202154, 1.262436, 14.217384], [7.878617, 2.354871, 17.349907], [5.986462, 3.447307, 15.783645], [5.986462, 1.262436, 14.217384], [5.986463, 5.632179, 17.349907], [0.31, 0.17, 15.783645], [4.094309, 4.539743, 14.217384], [9.770771, 5.632179, 17.349907], [4.094308, 0.17, 15.783645], [7.878617, 4.539743, 14.217384]]}, "relaxed": {"symbols": ["I", "Bi", "Te", "I", "Bi", "Te", "I", "Bi", "Te", "Se", "Zr", "Se", "Se", "Zr", "Se", "Se", "Zr", "Se", "Se", "Zr", "Se"], "cell": [[7.568616, 0.0, 0.0], [3.784309, 6.554615, 0.0], [0.0, 0.0, 24.457569]], "positions": [[6.306185, 2.183855, 7.000213], [7.568604, 4.369739, 9.075068], [5.051556, 4.369439, 10.781087], [2.522532, 0.001393, 7.0], [3.784588, 2.184356, 9.074435], [8.825728, 2.188385, 10.785221], [10.092554, 4.369563, 7.000048], [-0.000535, 0.000734, 9.074498], [5.044085, -0.003052, 10.786691], [4.094599, 2.354678, 17.456641], [2.201465, 3.446667, 15.887565], [2.205252, 1.260026, 14.317087], [7.878621, 2.355419, 17.457569], [5.985843, 3.447034, 15.888218], [5.989099, 1.265308, 14.313287], [5.987025, 5.632119, 17.456828], [0.309797, 0.169702, 15.885914], [4.090618, 4.540571, 14.322958], [9.769681, 5.632739, 17.457258], [4.094618, 0.169073, 15.889158], [7.878716, 4.539168, 14.308042]]}}, "notes_on_the_results": {"warnings": ["One barrier is too near zero for this method to settle the type of alignment."]}, "run_times": ["HSE06 bands of a free sheet in our DFT code, on 12×12 k-points (3 atoms): 35 s on 16 vCPUs (Intel Xeon).", "HSE06 bands of a free sheet with spin–orbit coupling in our DFT code, on 12×12 k-points (3 atoms): 598 s on 16 vCPUs (Intel Xeon).", "r²SCAN bands of a free sheet with spin–orbit coupling in our DFT code, on 24×24 k-points (3 atoms): 79 s on 16 vCPUs (Intel Xeon).", "single point in r²SCAN+rVV10, in our DFT code, 3 runs (9 to 21 atoms): 10 to 28 s each on 8 vCPUs (AMD EPYC, Intel Xeon)."]}